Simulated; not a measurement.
{"formula": "Mn3Zn7", "space_group": "C2/m", "property": "magnetic ground state among collinear orders", "method": {"name": "r²SCAN", "program": "dft", "known_error": "On metals of V to Ni other than oxides and halides in our tests, it told rightly whether a magnet has a net moment or is an antiferromagnet in 82 of 96, made strong magnets' net moments 14% too large on average, and gave moments to 13 of 22 that have no magnetic order. Its competing phases and elements may have used any of our builds. Put on one zero, their energies agreed within 0.13 meV per atom in nine of ten, but about one magnetic run in fifty ended in another state."}, "notes": ["The moments are spins alone, and a site's is that within a sphere whose radius is about 0.4 of its atom's shortest bond.", "A label such as Mn1 counts that element's sites, in the structure's order.", "Moments that are too large can reverse the polarisation's sign, as they do in iron.", "In our tests r²SCAN made most magnetic metals' net moments too large, a few by over half. A weak moment can be several times too large, and even a large one may not be real."], "caution": "Some of these results are doubtful; see the notes after them.", "values": {"magnetic_order": "ferromagnetic", "kind_of_order_is_decided_in_this_method": false, "net_moment_μB_per_formula_unit": 10.55, "magnetisation_T": 0.88, "site_moments_μB": {"Mn1": 3.67, "Mn2": 3.66, "Zn1": -0.08, "Zn2": -0.06, "Zn3": -0.06, "Zn4": -0.07}, "spin_polarisation_at_fermi_level_percent": -36, "list_of_orders": [{"order": "parallel spins", "energy_meV_per_magnetic_atom": 0}, {"order": "spins opposed in none of the Mn2–Mn2 pairs at 2.85 Å, half of the Mn1–Mn2 pairs at 3.64 Å and none at 3.89 Å", "energy_meV_per_magnetic_atom": 17.3}, {"order": "spins opposed in all of the Mn2–Mn2 pairs at 2.85 Å, all of the Mn1–Mn2 pairs at 3.64 Å and none at 3.89 Å", "energy_meV_per_magnetic_atom": 36}]}, "structure": {"cell": {"a": 13.787, "b": 3.934, "c": 5.352, "beta": 105.56}, "sites": [["Mn", "2a", 0, 0, 0], ["Mn", "4i", 0.199, 0, 0.609], ["Zn", "2c", 0, 0, 0.5], ["Zn", "4i", 0.1989, 0, 0.1105], ["Zn", "4i", 0.3969, 0, 0.1853], ["Zn", "4i", 0.4008, 0, 0.6887]], "relaxed_in": "r²SCAN", "starting_structure": "a calculated one from the Alexandria database"}, "ground_state": {"method": "r²SCAN", "program": "dft", "energy_above_hull_meV_per_atom": 19}, "notes_on_the_results": {"notes": ["By their coarse meshes of k-points, the list's energies can be several meV off.", "The polarisation is averaged over about 0.1 eV, and is negative since it favours the minority spin.", "The magnetic order is undecided, since the lowest states are too close to rank with confidence. One of them has opposed spins and no net moment, and the values are for another.", "This is the lowest state found from 13 collinear starts. The list's distances and energies, per Mn, are from rougher runs with fewer k-points, on the structure relaxed from parallel spins. With the two compared states relaxed and with the full k-points, the best other state (spins opposed in all of the Mn2–Mn2 pairs at 2.85 Å, all of Mn1–Mn2 at 3.64 Å and all at 3.89 Å) lies 0.9 meV per Mn higher. The list leaves out further states, from +50 up.", "The best other state, which lay at +51 meV per Mn in the rougher runs, has relaxed into a structure that differs from the ground state's by a strain of up to 4.7% and shifts of up to 0.08 Å. A start with parallel spins that is relaxed from there reaches no clearly lower form."]}}